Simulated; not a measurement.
{"formula": "V3MoRu2", "space_group": "P4/mmm", "property": "electric field gradients and quadrupole couplings", "method": {"name": "r²SCAN", "program": "dft", "known_error": "In our tests on 74 crystals, none a known magnet or with a U, 83 quadrupole couplings lay typically 10% from the measured ones, but small ones can be far off, and in four salts with nearly degenerate d orbitals Fe's Mössbauer splittings were mostly 1.6 to 3 times too large."}, "notes": ["The gradients are for atoms at rest. Vzz is the tensor's principal value of largest size. A coupling is the size of eQVzz/h, for the isotope's tabulated quadrupole moment Q (Stone, IAEA, INDC(NDS)-0833, 2021). A site's number counts its element's sites in the structure's order.", "The gradients are those of the magnetic state, whose order, uneven filling of the orbitals or slight distortion can give a site a gradient or an asymmetry that the structure's symmetry forbids. Where it makes a site's atoms differ, the largest is given. An NQR line leaves out the hyperfine field of that order, which would split it.", "The remaining notes are on the crystal's structure and ground state.", "r²SCAN can give a metal moments that are too large, or that the real one lacks, and can choose the wrong order."], "caution": "Some of these results are doubtful; see the notes after them.", "structure": {"cell": {"a": 3.008, "c": 9.067}, "sites": [["V", "1a", 0, 0, 0], ["V", "2g", 0, 0, 0.3351], ["Mo", "1d", 0.5, 0.5, 0.5], ["Ru", "2h", 0.5, 0.5, 0.1653]], "relaxed_in": "r²SCAN", "starting_structure": "a calculated one from the Alexandria database"}, "values": {"sites": {"V1": {"Vzz_1e21_V_per_m2": 0.14, "asymmetry": 0.0, "Vzz_axis": "along c", "isotope": "51V", "quadrupole_coupling_size_MHz": 0.178, "highest_NQR_line_MHz": 0.038}, "V2": {"Vzz_1e21_V_per_m2": -0.11, "asymmetry": 0.0, "Vzz_axis": "along c", "isotope": "51V", "quadrupole_coupling_size_MHz": 0.134, "highest_NQR_line_MHz": 0.029}, "Mo": {"Vzz_1e21_V_per_m2": 6.58, "asymmetry": 0.0, "isotope": "95Mo", "quadrupole_coupling_size_MHz": 3.5, "highest_NQR_line_MHz": 1.05}, "Ru": {"Vzz_1e21_V_per_m2": -2.86, "asymmetry": 0.0, "isotope": "101Ru", "quadrupole_coupling_size_MHz": 31.9, "highest_NQR_line_MHz": 9.56}}}, "ground_state": {"method": "r²SCAN", "program": "dft", "energy_above_hull_meV_per_atom": 23, "magnetic_order": "ferromagnetic"}, "notes_on_the_results": {"notes": ["By Löwdin's projections, V1's d orbitals hold 3.79 electrons, and dxy + dx²−y² − (dxz + dyz)/2 − dz² is −0.01, with z along the axis of Vzz; V2's d orbitals hold 3.85 electrons, and dxy + dx²−y² − (dxz + dyz)/2 − dz² is 0.00, with z along the axis of Vzz. These counts move charge from anions to cations, so they compare only between sites with like neighbours, and to about 0.03 electron. A positive imbalance makes Vzz more positive, but uneven p orbitals, which aren't counted, often outweigh it.", "At Mo and Ru, a coarser mesh of k-points may change the gradient by up to a quarter, or by 0.04 × 10²¹ V/m² where it is small.", "The remaining notes are on the crystal's structure and ground state.", "Another structure of this formula, one from Alexandria in space group Cmmm, lies 17 meV per atom below the crystal."]}, "run_times": {"this_property": ["r²SCAN single point with electric field gradients, 2 runs (6 atoms, spin-polarised): 32 s (2,250 k-points) and 40 s (4,704 k-points) on 16 vCPUs (AMD EPYC).", "r²SCAN single point (6 atoms, 1,024 k-points, spin-polarised): 87 s on 4 vCPUs (Intel Xeon).", "Together these used 25 vCPU-minutes."]}}